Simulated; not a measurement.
{"formula": "Ni7Pt", "space_group": "Fm-3m", "property": "band gap", "method": {"name": "HSE06, without phonons or spin–orbit coupling", "program": "dft", "known_error": "In our tests HSE06 closed several narrow gaps, of up to 0.3 eV, and an optical one of 0.75 eV. A zero can also be false where the real crystal has a lower symmetry."}, "notes": ["The remaining notes are on the crystal's structure and ground state.", "r²SCAN can give a metal moments that are too large, or that the real one lacks, and can choose the wrong order."], "structure": {"cell": {"a": 7.119}, "sites": [["Ni", "4a", 0, 0, 0], ["Ni", "24d", 0, 0.25, 0.25], ["Pt", "4b", 0.5, 0.5, 0.5]], "relaxed_in": "r²SCAN", "starting_structure": "a calculated one from the Alexandria database"}, "values": {"band_gap_eV": 0.0}, "ground_state": {"method": "r²SCAN", "program": "dft", "energy_above_hull_meV_per_atom": 10, "band_gap_eV": 0.0, "band_gap_with_spin_orbit_eV": 0.0, "magnetic_order": "ferromagnetic"}, "notes_on_the_results": {"notes": ["Neither spin has a gap at the Fermi level in HSE06."]}, "run_times": {"this_property": ["HSE06 single point with band energies (8 atoms, 6×6×6 k-mesh, bands at 5 k-points, spin-polarised): 2.3 min on 16 vCPUs (AMD EPYC).", "HSE06 single point (8 atoms, 6×6×6 k-mesh, spin-polarised): 51 s on 16 vCPUs (AMD EPYC).", "Together these used 51 vCPU-minutes."]}}